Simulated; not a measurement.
{"formula": "La2S3", "space_group": "Pnma", "property": "point defect", "of": {"defect": "interstitial La"}, "method": {"name": "r²SCAN+rVV10 supercell at one k-point, searched from several starting structures in PBEsol, corrected for its size, and set against HSE06's band edges", "program": "VASP 6.6.1, with our DFT code for the band edges and the permittivity, and pydefect 0.10.1 for the correction"}, "notes": ["Charges from +3 to +1 were calculated, in a supercell of 80 atoms whose images lie 11.2 Å apart. There, at one mean-value k-point, away from Γ, VASP relaxed eight defect structures with PBEsol, and then, with r²SCAN+rVV10, the best at each charge that the defect held. A relaxation stops, often at its first step in the second functional, once it is predicted to gain under 4 meV more in the first or 8 meV in the second, and that gain is counted. One that runs out of steps may have up to 50 meV left. The size correction (after Kumagai and Oba) uses a static permittivity of 18 to 20 by axis.", "Only its likeliest places were calculated, so a lower one may have been missed. Only the nearest neighbours are listed, so longer bonds may be left out.", "The remaining notes are on the crystal's structure and ground state.", "The gap in r²SCAN+rVV10 is typically 20 to 30% too narrow, by our tests."], "caution": "The crystal's structure or ground state is in some doubt; see the notes after the results.", "values": {"host_band_gap_eV": 1.73, "stable_charges": [3, 2, 1, 0], "further_charges_may_be_stable": true, "transition_levels": [{"charges": "+3/+2", "above_valence_band_eV": 1.56, "below_conduction_band_eV": 0.17, "kind": "shallow donor"}, {"charges": "+2/+1", "above_valence_band_eV": 1.65, "below_conduction_band_eV": 0.08, "kind": "shallow donor"}, {"charges": "+1/0", "above_valence_band_eV": 1.71, "below_conduction_band_eV": 0.02, "kind": "shallow donor"}], "formation_energy_with_fermi_level_at_valence_band_top_eV": {"+3": -1.6, "+2": -0.04, "+1": 1.61, "0": 3.32}, "formation_energy_with_fermi_level_in_mid_gap_eV": 0.99, "growth_for_these_energies": {"favours_the_defect": "most", "chemical_potentials_from_elements_at_0_K_eV": {"La": -2.1}, "in_equilibrium_with": ["solid LaS from the Materials Project"]}, "opposite_growth": {"chemical_potentials_from_elements_at_0_K_eV": {"La": -5.72}, "in_equilibrium_with": ["solid LaS₂ from the Materials Project"], "adds_to_formation_energy_eV": 3.62}}, "structure": {"cell": {"a": 7.587, "b": 4.15, "c": 15.844}, "sites": [["La", "4c", 0.145, 0.25, 0.2045], ["La", "4c", 0.2645, 0.25, 0.9558], ["S", "4c", 0.0103, 0.25, 0.3903], ["S", "4c", 0.1462, 0.25, 0.7802], ["S", "4c", 0.3714, 0.25, 0.567]], "relaxed_in": "r²SCAN+rVV10", "starting_structure": "a measured one from the Crystallography Open Database"}, "ground_state": {"method": "r²SCAN+rVV10", "program": "our DFT code", "energy_above_hull_meV_per_atom": 0, "magnetic_order": "none"}, "notes_on_the_results": {"notes": ["Aligned by the mean electrostatic potential, HSE06's valence-band top lies 0.32 eV below r²SCAN+rVV10's, and its conduction-band bottom 0.12 eV above r²SCAN+rVV10's, whose gap is 1.29 eV with the supercell's settings. Unless it is said below, a deep level stays put while those edges move, so its depth changes by that edge's shift.", "The level (+3/+2) is shallow: no deeper state of its electron was found by a search that began in PBEsol, and a hydrogen-like model with a calculated band mass of 0.49 free-electron masses binds it by roughly 0.17 eV. The level (+2/+1) is shallow: no deeper state of its electron was found by a search that began in PBEsol, and a hydrogen-like model with a calculated band mass of 0.49 free-electron masses binds it by roughly 0.076 eV. The level (+1/0) is shallow: no supercell had that charge, and a hydrogen-like model with a calculated band mass of 0.49 free-electron masses binds it by roughly 0.019 eV.", "At a charge of +3, it has 6 S at 2.61 to 3.11 Å and 1 La at 3.10 Å, and one La atom has moved 0.7 Å away from it.", "From its element at 0 K, whatever else that would form, it costs 2.10 eV less.", "Where La has a partly filled d or f shell, its levels are less sure, since r²SCAN misplaces such a shell. Much of the conduction-band bottom lies on La, whose 4f levels r²SCAN+rVV10 misplaces, so the defect's levels are less sure than usual. No run was made at a charge of 0, so a deeper state there isn't ruled out. No run was made at a negative charge, since the search stops where PBEsol shows no level of the defect's own for more electrons, so such a state isn't ruled out.", "With the Fermi level less than 0.53 eV above the valence-band top its energy is below zero, so it would form until it had pushed the Fermi level back.", "The remaining notes are on the crystal's structure and ground state.", "Learned potentials relaxed some other structures of this formula and put them higher, and DFT didn't calculate them, so one may still be lower."], "on_the_method": {"known_error": "This sort of defect wasn't checked systematically, but donors' levels deeper than 0.1 eV were 0.4 eV from measured ones on average, and anion vacancies' 0.6 eV; formation energies were 0.5 eV off for Schottky and Frenkel pairs, nearly all in halides, and a like calculation of neutral oxygen vacancies was 0.8 eV off."}}, "run_times": {"this_property": ["Our DFT code, r²SCAN single point, 2 runs (20 atoms): 29 s (24 k-points) and 52 s (80 k-points) on 4 vCPUs (AMD EPYC).", "Our DFT code, r²SCAN single point with band energies (20 atoms, 24 k-points, bands at 44 k-points): 15 s on 16 vCPUs (AMD EPYC).", "Our DFT code, r²SCAN single point with band energies (20 atoms, 24 k-points, bands at 4 k-points): 21 s on 4 vCPUs (AMD EPYC).", "Our DFT code, HSE06 single point with band energies (20 atoms, 30 k-points, bands at 1 k-point): 2.1 min on 32 vCPUs (AMD EPYC).", "Our DFT code, r²SCAN single point with band energies (20 atoms, 40 k-points, bands at 4 k-points): 22 s on 4 vCPUs (AMD EPYC).", "Our DFT code, r²SCAN DFPT Γ-point phonons, permittivity and Born charges with their ground state (20 atoms, 40 k-points, further k-points of its own for the field's response): 1.7 min on 16 vCPUs (AMD EPYC).", "pydefect, finite-size charge corrections, 9 runs: 2 to 3 s each on 4 vCPUs, summing to 20 s.", "Its runs, timed or not, include those on the perfect crystal, and any on an element, but not those behind its hull of competing phases."]}}